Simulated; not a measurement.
{"formula": "PtS", "space_group": "P4_2/m", "property": "point defect", "of": {"defect": "interstitial Cu"}, "method": {"name": "HSE06 supercell at one k-point, with the atoms held where r²SCAN left them after a search in PBEsol, and corrected for its size", "program": "VASP 6.6.1, with our DFT code for the band gap and the permittivities, and pydefect 0.10.1 for the correction", "known_error": "This sort of defect wasn't checked systematically, but donors' levels deeper than 0.1 eV were 0.3 eV from measured ones on average, and anion vacancies' 0.5 eV."}, "notes": ["Only its likeliest places were calculated, so a lower one may have been missed. Only the nearest neighbours are listed, so longer bonds may be left out.", "A shallow level's depth isn't the hybrid's own, since the model takes its mass and permittivity from the study in r²SCAN.", "The remaining notes are on the crystal's structure and ground state.", "A real form can lie above another if it is made at high pressure or temperature. DFT can also misrank two forms, as r²SCAN puts rutile above anatase, and hcp Co above bcc."], "caution": "Some of these results are doubtful; see the notes after them.", "structure": {"cell": {"a": 6.45, "c": 6.616}, "sites": [["Pt", "2c", 0, 0.5, 0], ["Pt", "2e", 0, 0, 0.25], ["Pt", "4j", 0.4709, 0.2556, 0], ["S", "8k", 0.1937, 0.3072, 0.2269]], "relaxed_in": "r²SCAN", "starting_structure": "a calculated one from the Materials Project"}, "values": {"host_band_gap_eV": 1.25, "stable_charges": [1, 0], "transition_levels": [{"charges": "+1/0", "above_valence_band_eV": 1.21, "below_conduction_band_eV": 0.04, "kind": "shallow donor"}]}, "ground_state": {"method": "r²SCAN", "program": "our DFT code", "energy_above_hull_meV_per_atom": 36, "magnetic_order": "none"}, "notes_on_the_results": {"notes": ["Charges from +3 to −1 were calculated, in a supercell of 64 atoms whose images lie 11.3 Å apart. There, at one mean-value k-point, away from Γ, VASP relaxed twelve defect structures with PBEsol, and then, with r²SCAN, the best at each charge that the defect held. A relaxation stops, often at its first step in the second functional, once it is predicted to gain under 4 meV more in the first or 8 meV in the second, and that gain is counted. One that runs out of steps may have up to 50 meV left. The size correction (after Kumagai and Oba) uses a static permittivity of 15.3 to 15.9 by axis, from our DFT code's perturbation theory with r²SCAN. That functional gives this crystal a direct gap of only 0.54 eV, so the permittivity is a rough one, from a coarse k-mesh that avoids the points of high symmetry.", "VASP then ran HSE06 on two of the defect's structures and on the perfect cell, with the atoms held. Those are the states that were stable in r²SCAN or might become so, and the hybrid hasn't tested any other charge. The valence-band top is the perfect cell's highest level, moved by r²SCAN's step from its k-point to the true top, and the gap of 1.3 eV is HSE06's by our DFT code. These values leave out spin–orbit coupling, which narrows the ground state's gap by 0.07 eV.", "As the Fermi level rises through the gap, the defect's charge goes from +1 to 0. (+1/0) is shallow: no deeper state of its electron was found, and a hydrogen-like model with a calculated band mass of 0.69 free-electron masses binds it by roughly 0.039 eV. No negative state was found to be stable in the gap.", "Counting from the valence-band top, the study from r²SCAN's energies, in the same gap, has (+1/0) shallow, about 0.039 eV from the conduction-band bottom by a hydrogen-like model.", "At a charge of +1, it has 2 S at 2.18 Å and 3 Pt at 2.41 to 2.51 Å.", "In HSE06 some of the charge is in a band at a charge of 0, so that state is left out.", "Where Cu has a partly filled d or f shell, its levels are less sure, since its structures and spins are r²SCAN's, and a hybrid too can misplace such a shell. This method can miss carriers that trap themselves on low-spin Co in its oxides, so it may miss one on Pt here, and a shallow level may in truth be deep.", "These further numbers aren't settled. A state at a charge of 0 isn't counted, since some of the charge is in a band. If it is counted, then by HSE06's own states, at +1 and 0, (+1/0) lies 0.06 eV inside the conduction band. The energy of so spread an electron depends on the cell. At its one k-point, the perfect crystal's lowest empty level lies 0.34 eV above the conduction-band bottom, and the electron gains up to 0.12 eV by exchange with itself.", "The remaining notes are on the crystal's structure and ground state.", "The crystal lies 36 meV per atom above another structure of this formula, a measured one (COD 1011334) in space group P4_2/mmc.", "In r²SCAN, a gap as narrow as this crystal's is often half the real one, or less."]}, "run_times": {"this_property": ["Our DFT code, r²SCAN single point (16 atoms, 36 k-points): 6 s on 4 vCPUs (AMD EPYC).", "Our DFT code, HSE06 single point with band energies (16 atoms, 54 k-points, bands at 5 k-points): 1.7 min on 16 vCPUs (AMD EPYC).", "Our DFT code, r²SCAN single point with band energies (16 atoms, 5×5×5 k-mesh, bands at 4 k-points): 14 s on 4 vCPUs (AMD EPYC).", "Our DFT code, r²SCAN DFPT permittivity and Born charges with their ground state (16 atoms, 32 k-points): 2.5 min on 16 vCPUs (AMD EPYC).", "Our DFT code, r²SCAN DFPT Γ-point phonons with their ground state (16 atoms, 32 k-points): 10 min on 16 vCPUs (AMD EPYC).", "pydefect, finite-size charge corrections, 13 runs: 1 to 3 s each on 4 vCPUs, summing to 21 s.", "Its runs, timed or not, include those on the perfect crystal, and the semilocal search for the defect's structures."]}}